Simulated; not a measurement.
{"formula": "Y2GeRuO8", "space_group": "C2", "property": "band gap", "method": {"name": "HSE06, without phonons or spin–orbit coupling", "program": "dft", "known_error": "In our one test on a magnet of a 4d or 5d metal HSE06's gap was about 2 eV wider than the measured one, and in 44 magnetic insulators of 3d metals it missed by 0.7 eV on average."}, "notes": ["Whether the gap is direct is judged in the zone of the magnetic cell, which is twice as large as the crystal's primitive cell and folds its bands.", "The remaining notes are on the crystal's structure and ground state.", "r²SCAN can choose the wrong magnetic order, or give one to a crystal that really has none."], "caution": "The crystal's structure or ground state is in some doubt; see the notes after the results.", "structure": {"cell": {"a": 6.92, "b": 11.075, "c": 4.92, "beta": 131.24}, "sites": [["Y", "2a", 0, 0, 0], ["Y", "2b", 0, 0.2653, 0.5], ["Ge", "2a", 0, 0.5118, 0], ["Ru", "2b", 0, 0.724, 0.5], ["O", "4c", 0.1434, 0.8337, 0.4064], ["O", "4c", 0.1571, 0.4247, 0.9], ["O", "4c", 0.2183, 0.5976, 0.4112], ["O", "4c", 0.2259, 0.1712, 0.0533]], "relaxed_in": "r²SCAN", "starting_structure": "a guess, made by putting other elements into another crystal's structure, and relaxing or resizing it with learned potentials"}, "values": {"band_gap_eV": 1.94, "gap_type": "indirect", "least_direct_gap_eV": 1.97}, "ground_state": {"method": "r²SCAN", "program": "dft", "energy_above_hull_meV_per_atom": 18, "band_gap_eV": 0.64, "magnetic_order": "antiferromagnetic"}, "notes_on_the_results": {"notes": ["The remaining notes are on the crystal's structure and ground state.", "The ground state leaves out spin–orbit coupling, which is strong on Ru, and can change or remove the moments, and with them the order and any gap."]}, "run_times": {"this_property": ["HSE06 single point with band energies (24 atoms, 24 k-points, bands at 2 k-points, spin-polarised): 87 s on 16 vCPUs (AMD EPYC)."]}}